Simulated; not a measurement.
{"formula": "YScAgGa", "space_group": "F-43m", "property": "Bader charges", "method": {"name": "r²SCAN, with Bader's analysis of the density", "program": "our DFT code", "known_error": "In our tests on over 100 crystals, our DFT code's and VASP's mean charges of an element differed by 0.01 e in the median, and by about 0.3 e at most, in perchlorates, where our DFT code's match a calculation with all the electrons."}, "notes": ["A Bader charge is not an oxidation state: in a salt it's usually smaller, and in an alloy it also counts how the atoms share the space.", "Our own script averages the atoms' charges, and gives any maximum of the density on a bond between two like atoms of a non-metal or metalloid to those atoms.", "Electrons between the atoms, as in an electride, count as an atom's unless the density has a maximum there."], "values": {"mean_charges_e": {"Y": 1.57, "Sc": 1.48, "Ag": -1.39, "Ga": -1.66}, "mean_basin_volumes_Å3": {"Y": 16.2, "Sc": 13.0, "Ag": 27.6, "Ga": 29.0}}, "structure": {"cell": {"a": 7.001}, "sites": [["Y", "4a", 0, 0, 0], ["Sc", "4b", 0.5, 0.5, 0.5], ["Ag", "4c", 0.25, 0.25, 0.25], ["Ga", "4d", 0.75, 0.75, 0.75]], "relaxed_in": "r²SCAN", "starting_structure": "a calculated one from the Alexandria database"}, "ground_state": {"method": "r²SCAN", "program": "our DFT code", "energy_above_hull_meV_per_atom": 50, "magnetic_order": "none"}, "run_times": {"this_property": ["Our DFT code, r²SCAN single point with Bader charges (4 atoms, 14×14×14 k-mesh): 11 s on 4 vCPUs (AMD EPYC)."]}}